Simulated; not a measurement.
{"material": "amorphous SiO₂/largely crystalline HfO₂ with an oxide layer of 50% W and 50% Zr, at 10.9×10¹⁴ cations/cm²", "family": "thinner and thicker dipole layers between amorphous silica and largely crystalline hafnia", "design": {"dopant": "Zr", "codopant": "W", "share": 50, "cations": 12}, "added_cations_1e14_per_cm2": {"W": 5.44, "Zr": 5.44}, "method": "Learned potentials made this structure. NEP89 quenched the two films, and PET-MAD relaxed them, and then, with every mass set to 25 u, melted the middle of the stack at 5000 K, held it at 3200 K for 4.5 ps, cooled it to 1400 K in 9 ps and then to 100 K, and relaxed it. r²SCAN at 500 eV (PAW, Γ point, dipole correction) then relaxed it for up to 12 steps, towards 0.12 eV/Å. Atoms tagged 0 stayed where the potentials put them, and those tagged 2 moved as one body. The undoped stacks' and crystalline oxides' values were calculated beforehand in the DFT code, with the same PAW files. A threshold shift is the vacuum step of a blank, which is the same stack with a layer of HfO₂, less this stack's. The blank's layer has as many cations as this one. What HSE06 adds to the blank is taken from a blank with eight. No cell was tested for whether bonds still join the silica to the hafnia.", "check_against_measurements": "At this dose the method failed its check. With La, Al and Y, mean shifts from the blank were 0.37 V off, where predicting no shift gives 0.29, though the three came out in the measured order. From the stack with no layer, which wasn't the check's zero, they were 0.20 V off. The measured values were interpolated or scaled from other doses, and the other elements and quantities are unchecked at this one. No measured shift was compared for W. No measured shift was compared for Zr.", "limits": "There is no silicon channel, gate metal or fixed charge, and the layer was put at the interface by hand. The potentials have no explicit long-range electrostatics. PET-MAD's energies favour large dipoles more than r²SCAN's do, so it probably exaggerates differences between layers. The slab's free faces can set its gap. The melt's height is fixed by an assumed volume for each oxide, which the added thickness mostly repeats.", "note": "This is one small glass. Its step scatters from glass to glass by 0.6 to 1.2 V, depending on the layer, so only the mean of many is a prediction. A state's shares are as the DFT code divides it among the atoms, and another division would give other shares.", "zero_of_the_shifts": "The blank only adds HfO₂ to HfO₂, which should shift nothing, yet its vacuum step lies 0.41 ± 0.05 V from that of the stack with no layer, for an unknown cause. So the zero of these shifts is unsure by about that much, and those from the blank were mostly more negative than the measured ones. This layer's mean shift is negative from the blank and positive from the stack with no layer, so the calculation doesn't show which way it moves a threshold.", "threshold_shift_of_all_cells_V": {"mean": -0.16, "standard_error": 0.068, "cells": 128, "mean_from_the_stack_with_no_layer": 0.25}, "r2SCAN": {"vacuum_step_hafnia_less_silica_eV": -2.074, "slab_gap_eV": 3.312, "highest_filled_state_shares": {"O": 0.96, "Si": 0.01, "Hf": 0.0, "W": 0.01, "Zr": 0.02}, "lowest_empty_state_shares": {"O": 0.37, "Si": 0.0, "Hf": 0.03, "W": 0.56, "Zr": 0.04}, "threshold_shift_V": 0.319, "largest_force_left_eV_per_angstrom": 0.103, "dopants": {"W": {"effective_coordination_number": 4.32, "oxygen_bond_angstrom": 1.822, "share_of_its_oxygens_on_Si": 0.15, "share_of_its_oxygens_on_Hf": 0.33}, "Zr": {"effective_coordination_number": 5.56, "oxygen_bond_angstrom": 2.081, "share_of_its_oxygens_on_Si": 0.11, "share_of_its_oxygens_on_Hf": 0.46}}, "Si_O_Si_bridges": 44, "oxygens_on_one_Si": 8, "O_O_bonds": 0}, "structure_from_the_learned_potentials": {"cell_angstrom": [10.5, 10.5, 32.0], "elements": "O O O O O O O O O Si O O Si Si O Si Si Si O O O O O O O Si O O O O O Si O O O O O O O O O O Si Si Si O Si O O O Si O O O Si Si O O Si Si Si O Si O Si Si O O Si O Si Si O Hf O O Hf Hf Hf O O Hf Hf O O O O Hf O O O O Hf Hf Hf Hf Hf O O O O Hf Hf O O O Hf O Hf O O O Hf Hf O O Hf O O Hf O Hf O O O Hf Hf O O O O O O Hf O O O O O O O O O O O W O O O Zr O O O W O O O O O W W O O O O O Zr O W Zr O O O Zr O O Zr O W O Zr O O O O O", "tags": "011011101101010001010010001001110010000111001101111111010001000001001111211122121221111211221111112221122222122211212222221212211111221222121111111111111111111111111111111111111111111111", "positions_angstrom": [[2.528, 2.356, 7.95], [2.962, 8.041, 11.068], [9.384, 0.199, 10.998], [9.384, 2.866, 5.678], [2.53, 2.638, 12.379], [0.429, 4.324, 12.233], [7.009, 0.351, 19.201], [5.701, 1.542, 8.336], [3.941, 2.292, 10.193], [1.7, 7.795, 10.127], [9.777, 0.232, 5.947], [0.915, 6.532, 10.813], [1.121, 2.605, 8.724], [9.374, 0.81, 12.527], [4.651, 5.591, 5.408], [5.046, 5.304, 8.562], [5.757, 1.38, 6.723], [9.825, 9.535, 9.968], [10.267, 6.33, 7.763], [8.276, 1.992, 12.639], [6.161, 8.542, 8.065], [0.676, 4.146, 8.568], [0.734, 6.662, 13.474], [8.3, 8.687, 6.396], [2.06, 7.514, 8.548], [2.782, 2.344, 6.332], [0.896, 9.207, 10.145], [6.246, 7.569, 5.622], [6.214, 5.723, 7.53], [9.133, 10.21, 13.674], [9.086, 8.177, 10.334], [0.169, 5.927, 12.139], [2.756, 3.814, 5.644], [6.211, 10.37, 6.248], [6.396, 2.195, 10.941], [10.495, 1.789, 7.883], [9.468, 9.701, 8.402], [2.093, 6.323, 6.239], [4.251, 1.66, 6.11], [5.149, 9.152, 10.328], [1.37, 1.965, 10.185], [6.895, 7.075, 10.409], [6.706, 8.83, 6.568], [8.045, 3.649, 6.264], [3.957, 9.258, 11.446], [3.134, 0.166, 11.392], [3.29, 5.213, 6.226], [9.862, 2.366, 17.26], [0.25, 1.624, 12.778], [4.702, 6.673, 9.354], [2.747, 1.703, 11.064], [5.611, 4.056, 9.382], [4.226, 10.024, 15.673], [9.091, 6.314, 12.07], [1.117, 7.121, 7.277], [6.742, 2.429, 12.509], [1.428, 1.684, 5.683], [7.371, 4.934, 5.436], [9.78, 4.975, 8.529], [1.058, 3.001, 12.968], [6.162, 5.963, 5.925], [6.855, 2.518, 6.288], [9.676, 9.382, 6.831], [8.59, 4.231, 7.704], [10.389, 1.69, 6.251], [5.769, 7.894, 9.519], [3.717, 4.89, 7.757], [0.492, 8.458, 6.586], [0.988, 4.331, 15.787], [8.954, 5.46, 9.804], [5.436, 2.472, 9.668], [8.458, 6.756, 10.642], [3.54, 9.118, 26.592], [3.717, 4.475, 20.714], [0.109, 2.82, 22.621], [7.784, 7.828, 16.576], [1.791, 2.717, 26.162], [1.792, 7.966, 26.16], [10.471, 4.239, 21.158], [7.043, 6.677, 26.528], [7.033, 2.84, 22.934], [3.54, 5.302, 25.061], [5.292, 7.965, 26.16], [10.314, 0.878, 19.23], [8.77, 10.382, 21.151], [3.613, 5.597, 22.797], [7.037, 5.62, 23.008], [0.045, 0.052, 25.061], [0.074, 5.552, 22.917], [8.782, 5.517, 21.048], [0.039, 3.868, 26.585], [5.29, 9.432, 24.772], [1.786, 1.662, 22.405], [5.229, 1.756, 22.508], [5.281, 6.967, 22.443], [8.404, 9.454, 15.39], [7.163, 4.26, 21.517], [3.496, 8.09, 22.779], [0.042, 6.678, 26.528], [3.543, 1.428, 26.534], [1.792, 4.182, 24.77], [6.807, 9.674, 20.98], [3.45, 9.441, 21.235], [8.794, 9.436, 24.768], [1.794, 1.455, 24.58], [8.795, 6.707, 24.574], [8.791, 2.715, 26.155], [0.042, 9.12, 26.586], [8.809, 1.524, 22.461], [7.039, 3.866, 26.581], [5.288, 1.453, 24.574], [7.043, 1.426, 26.525], [8.834, 6.886, 22.536], [1.839, 6.807, 22.411], [5.291, 6.704, 24.576], [5.645, 3.068, 20.872], [5.29, 2.716, 26.155], [8.791, 4.185, 24.767], [8.797, 1.456, 24.572], [0.041, 5.301, 25.06], [1.794, 6.704, 24.577], [7.042, 0.05, 25.059], [3.694, 2.214, 15.395], [3.542, 3.869, 26.588], [10.26, 8.32, 15.35], [7.04, 5.302, 25.06], [3.542, 0.051, 25.066], [7.265, 8.077, 22.268], [5.079, 0.536, 20.807], [10.415, 8.082, 22.409], [1.798, 5.253, 21.017], [3.561, 0.366, 22.919], [1.794, 9.43, 24.768], [8.793, 7.968, 26.156], [6.519, 9.408, 14.733], [3.541, 6.677, 26.532], [0.042, 1.427, 26.532], [5.289, 4.183, 24.766], [0.085, 0.316, 22.883], [7.042, 9.118, 26.585], [6.874, 0.325, 22.789], [3.451, 2.891, 22.136], [7.201, 8.286, 19.339], [9.907, 8.305, 19.45], [5.463, 5.537, 20.976], [6.796, 5.198, 14.488], [4.572, 8.942, 12.878], [7.184, 4.337, 16.03], [2.572, 8.317, 14.571], [8.507, 0.954, 17.972], [7.584, 0.751, 16.152], [5.386, 6.296, 14.507], [1.711, 3.637, 17.101], [3.276, 7.59, 18.097], [5.123, 1.742, 17.292], [1.862, 8.174, 20.879], [7.433, 2.829, 18.452], [3.454, 6.155, 19.137], [4.318, 4.488, 16.641], [3.606, 2.983, 16.986], [8.52, 7.88, 18.27], [1.374, 2.734, 20.378], [5.187, 8.421, 21.009], [5.805, 1.629, 13.534], [9.142, 9.618, 17.415], [10.005, 4.818, 16.105], [8.744, 4.222, 17.539], [1.122, 3.333, 14.547], [0.78, 2.306, 18.654], [5.55, 0.856, 15.36], [8.095, 6.264, 14.311], [4.495, 7.538, 16.833], [8.694, 2.943, 21.011], [5.701, 1.93, 19.191], [3.962, 3.262, 19.035], [10.297, 4.023, 19.03], [4.784, 8.369, 14.746], [2.255, 1.525, 18.033], [1.236, 7.37, 15.132], [8.587, 6.059, 18.35], [0.169, 9.516, 20.97], [1.836, 0.238, 20.967], [6.707, 4.029, 13.023], [1.73, 7.669, 17.114], [1.891, 5.654, 15.532], [3.513, 9.086, 19.036]]}, "structure_after_r2SCAN": {"cell_angstrom": [10.5, 10.5, 32.0], "elements": "O O O O O O O O O Si O O Si Si O Si Si Si O O O O O O O Si O O O O O Si O O O O O O O O O O Si Si Si O Si O O O Si O O O Si Si O O Si Si Si O Si O Si Si O O Si O Si Si O Hf O O Hf Hf Hf O O Hf Hf O O O O Hf O O O O Hf Hf Hf Hf Hf O O O O Hf Hf O O O Hf O Hf O O O Hf Hf O O Hf O O Hf O Hf O O O Hf Hf O O O O O O Hf O O O O O O O O O O O W O O O Zr O O O W O O O O O W W O O O O O Zr O W Zr O O O Zr O O Zr O W O Zr O O O O O", "tags": "011011101101010001010010001001110010000111001101111111010001000001001111211122121221111211221111112221122222122211212222221212211111221222121111111111111111111111111111111111111111111111", "positions_angstrom": [[2.528, 2.356, 7.95], [2.964, 8.025, 11.063], [9.354, 0.164, 10.978], [9.384, 2.866, 5.678], [2.536, 2.604, 12.377], [0.442, 4.296, 12.236], [7.039, 0.285, 19.121], [5.701, 1.542, 8.336], [3.962, 2.29, 10.203], [1.702, 7.779, 10.123], [9.777, 0.232, 5.947], [0.929, 6.496, 10.786], [1.121, 2.605, 8.724], [9.379, 0.759, 12.503], [4.651, 5.591, 5.408], [5.046, 5.304, 8.562], [5.757, 1.38, 6.723], [9.825, 9.506, 9.957], [10.267, 6.33, 7.763], [8.274, 1.925, 12.662], [6.161, 8.542, 8.065], [0.676, 4.146, 8.568], [0.775, 6.656, 13.425], [8.3, 8.687, 6.396], [2.06, 7.514, 8.548], [2.782, 2.344, 6.332], [0.893, 9.188, 10.158], [6.246, 7.569, 5.622], [6.214, 5.723, 7.53], [9.174, 10.134, 13.635], [9.107, 8.132, 10.302], [0.188, 5.896, 12.113], [2.756, 3.814, 5.644], [6.211, 10.37, 6.248], [6.434, 2.185, 10.912], [10.495, 1.789, 7.883], [9.468, 9.701, 8.402], [2.093, 6.323, 6.239], [4.251, 1.66, 6.11], [5.167, 9.137, 10.345], [1.381, 1.957, 10.18], [6.902, 7.065, 10.411], [6.706, 8.83, 6.568], [8.045, 3.649, 6.264], [3.957, 9.242, 11.438], [3.143, 0.151, 11.374], [3.29, 5.213, 6.226], [9.886, 2.31, 17.194], [0.251, 1.58, 12.729], [4.707, 6.669, 9.36], [2.76, 1.688, 11.051], [5.613, 4.057, 9.383], [4.263, 9.986, 15.673], [9.11, 6.289, 12.062], [1.117, 7.121, 7.277], [6.756, 2.391, 12.485], [1.428, 1.684, 5.683], [7.371, 4.934, 5.436], [9.78, 4.975, 8.529], [1.057, 2.951, 12.947], [6.162, 5.963, 5.925], [6.855, 2.518, 6.288], [9.676, 9.382, 6.831], [8.59, 4.231, 7.704], [10.389, 1.69, 6.251], [5.78, 7.886, 9.518], [3.717, 4.89, 7.757], [0.492, 8.458, 6.586], [1.008, 4.271, 15.741], [8.959, 5.43, 9.814], [5.449, 2.473, 9.66], [8.462, 6.73, 10.639], [3.576, 9.061, 26.517], [3.752, 4.413, 20.654], [0.151, 2.753, 22.545], [7.761, 7.778, 16.539], [1.827, 2.66, 26.087], [1.828, 7.909, 26.084], [10.503, 4.174, 21.084], [7.079, 6.62, 26.453], [7.068, 2.779, 22.87], [3.576, 5.245, 24.986], [5.327, 7.908, 26.085], [10.342, 0.819, 19.156], [8.804, 10.318, 21.086], [3.65, 5.526, 22.722], [7.076, 5.556, 22.935], [0.08, -0.005, 24.986], [0.103, 5.488, 22.847], [8.817, 5.444, 20.982], [0.075, 3.811, 26.51], [5.326, 9.375, 24.697], [1.822, 1.589, 22.331], [5.26, 1.684, 22.433], [5.325, 6.9, 22.367], [8.414, 9.391, 15.331], [7.198, 4.184, 21.448], [3.526, 8.012, 22.702], [0.078, 6.621, 26.453], [3.578, 1.371, 26.459], [1.828, 4.124, 24.695], [6.842, 9.611, 20.897], [3.481, 9.365, 21.163], [8.829, 9.379, 24.693], [1.829, 1.398, 24.505], [8.83, 6.65, 24.499], [8.827, 2.658, 26.08], [0.078, 9.062, 26.511], [8.849, 1.454, 22.386], [7.074, 3.809, 26.506], [5.324, 1.396, 24.499], [7.078, 1.369, 26.45], [8.864, 6.817, 22.46], [1.862, 6.741, 22.334], [5.327, 6.647, 24.502], [5.678, 2.991, 20.811], [5.325, 2.659, 26.08], [8.826, 4.128, 24.692], [8.833, 1.399, 24.497], [0.076, 5.244, 24.985], [1.83, 6.646, 24.502], [7.077, -0.007, 24.984], [3.722, 2.188, 15.344], [3.577, 3.812, 26.513], [10.254, 8.209, 15.359], [7.076, 5.244, 24.985], [3.577, -0.006, 24.99], [7.303, 8.012, 22.189], [5.107, 0.467, 20.729], [10.437, 8.014, 22.322], [1.829, 5.182, 20.96], [3.598, 0.295, 22.849], [1.83, 9.373, 24.693], [8.828, 7.911, 26.081], [6.531, 9.359, 14.686], [3.577, 6.619, 26.457], [0.077, 1.37, 26.457], [5.325, 4.126, 24.69], [0.124, 0.248, 22.812], [7.078, 9.06, 26.51], [6.902, 0.258, 22.713], [3.484, 2.814, 22.074], [7.229, 8.198, 19.29], [9.937, 8.26, 19.365], [5.504, 5.464, 20.915], [6.808, 5.157, 14.46], [4.543, 8.928, 12.885], [7.187, 4.289, 16.0], [2.569, 8.297, 14.607], [8.542, 0.888, 17.899], [7.623, 0.707, 16.083], [5.398, 6.252, 14.49], [1.733, 3.601, 17.067], [3.298, 7.496, 18.06], [5.166, 1.719, 17.224], [1.89, 8.101, 20.808], [7.467, 2.775, 18.416], [3.514, 6.078, 19.119], [4.314, 4.468, 16.604], [3.631, 2.943, 16.938], [8.541, 7.811, 18.203], [1.419, 2.664, 20.302], [5.225, 8.362, 20.95], [5.792, 1.583, 13.478], [9.159, 9.559, 17.349], [10.032, 4.781, 16.058], [8.761, 4.162, 17.481], [1.102, 3.231, 14.536], [0.815, 2.247, 18.582], [5.579, 0.812, 15.309], [8.115, 6.218, 14.288], [4.529, 7.482, 16.811], [8.732, 2.862, 20.946], [5.733, 1.865, 19.13], [3.999, 3.2, 18.974], [10.332, 3.962, 18.966], [4.79, 8.329, 14.733], [2.283, 1.462, 17.953], [1.25, 7.297, 15.11], [8.632, 5.995, 18.295], [0.2, 9.449, 20.883], [1.867, 0.17, 20.892], [6.722, 3.985, 13.005], [1.735, 7.521, 17.102], [1.926, 5.571, 15.438], [3.525, 9.006, 18.976]]}, "run_times": ["melt and quench of 2 cells with the learned potential PET-MAD, 64 runs (186 atoms): 4,592 to 6,851 s each on 4 vCPUs (AMD EPYC).", "r²SCAN relaxation, 128 runs (186 atoms): 148 to 1,033 s each on 16 vCPUs (AMD EPYC, Intel Xeon).", "HSE06 single point, 4 runs (186 atoms): 611 to 1,264 s each on 16 vCPUs (AMD EPYC, Intel Xeon)."]}